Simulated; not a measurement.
{"formula": "RbKCoCl4", "space_group": "P2_1/m", "property": "magnetic ground state among collinear orders", "method": {"name": "r²SCAN+U+rVV10 (U = 2.3 eV on Co)", "program": "dft", "known_error": "On oxides and halides with a U in our tests, it told rightly whether a magnet has a net moment or is an antiferromagnet in 158 of 184, missed measured ordered moments by 0.3 μB on average, and gave an order to 10 of 11 that really have none. Its competing phases and elements may have used any of our builds. Put on one zero, their energies agreed within 0.13 meV per atom in nine of ten, but about one magnetic run in fifty ended in another state."}, "notes": ["The moments are spins alone, and a site's is that within a sphere whose radius is about 0.4 of its atom's shortest bond.", "A label such as Cl1 counts that element's sites, in the structure's order.", "In our tests on five chlorides and bromides, the gap in r²SCAN with a U was up to 1.5 eV too narrow."], "caution": "Some of these results are doubtful; see the notes after them.", "structure": {"cell": {"a": 6.708, "b": 6.968, "c": 9.116, "beta": 110.07}, "sites": [["Rb", "2e", 0.1999, 0.25, 0.4182], ["K", "2e", 0.2974, 0.25, 0.9606], ["Co", "2e", 0.7067, 0.25, 0.7932], ["Cl", "2e", 0.8843, 0.25, 0.0553], ["Cl", "2e", 0.9189, 0.25, 0.6469], ["Cl", "4f", 0.5165, 0.4953, 0.2639]], "relaxed_in": "r²SCAN+U+rVV10 (U = 2.3 eV on Co)", "starting_structure": "a calculated one from the Alexandria database"}, "values": {"magnetic_order": "antiferromagnetic", "kind_of_order_is_decided_in_this_method": true, "net_moment_μB_per_formula_unit": 0.0, "site_moments_μB": {"Co": [2.56, -2.56], "Cl1": [0.04, -0.04], "Cl2": [0.04, -0.04], "Cl3": [0.05, -0.05]}, "list_of_orders": [{"order": "the ground state's order (spins opposed in half of the Co–Co pairs at 5.63 Å, half at 6.18 Å, half at 6.42 Å and all at 6.71 Å)", "energy_meV_per_magnetic_atom": -0.9}, {"order": "spins opposed in half of the Co–Co pairs at 5.63 Å, half at 6.18 Å, half at 6.42 Å and none at 6.71 Å", "energy_meV_per_magnetic_atom": -0.9}, {"order": "spins opposed in all of the Co–Co pairs at 5.63 Å, all at 6.18 Å, all at 6.42 Å and none at 6.71 Å", "energy_meV_per_magnetic_atom": -0.4}, {"order": "spins opposed in none of the Co–Co pairs at 5.63 Å, all at 6.18 Å, all at 6.42 Å and all at 6.71 Å", "energy_meV_per_magnetic_atom": -0.3}, {"order": "parallel spins", "energy_meV_per_magnetic_atom": 0}]}, "ground_state": {"method": "r²SCAN+U+rVV10", "program": "dft", "energy_above_hull_meV_per_atom": 4}, "notes_on_the_results": {"notes": ["By their coarse meshes of k-points, the list's energies can be several meV off.", "The lowest orders that were compared lie within 1 meV per magnetic atom of each other, so in this method the crystal would order only below about 10 K, if at all, unless other pairs of spins couple more strongly.", "Spins are opposed in half of the Co–Co pairs at 5.63 Å and in half at 6.18 Å. The spins form alternating (110) layers, 4.7 Å apart.", "This is the lowest state found from 16 collinear starts. The list's distances and energies, per Co, are from rougher runs with fewer k-points, on the structure relaxed from parallel spins. With the full k-points, and relaxed only where that promised a gain, this state lies 0.9 meV per Co below parallel spins. Relaxing this order promised next to no gain, so its structure is the one to which the parallel start relaxed. The list leaves out further states, from −0.3 up.", "The electrons with a U may settle in several states, and this is the lowest that a search found in this cell."]}}